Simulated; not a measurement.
{"formula": "AuSnSb2", "space_group": "Cmmm", "property": "Mössbauer parameters", "of": {"nucleus": "119Sn"}, "method": {"name": "r²SCAN+rVV10", "program": "dft", "known_error": "In our tests its isomer shifts missed 27 measured ones by 0.12 mm/s on average, and its splittings were typically a quarter off, and too large for tin(II)."}, "notes": ["The parameters are for atoms at rest. Velocities are for the γ ray of 23.87 keV. The splitting has the sign of eQVzz, for the excited level's tabulated quadrupole moment Q of −132 mb (Stone, IAEA, INDC(NDS)-0833, 2021).", "The isomer shift is against CaSnO₃ or SnO₂, from the density at the nucleus by a straight line that is fitted to the measured shifts of 27 sites. How well it ranks similar crystals hasn't been tested.", "Spin–orbit coupling is left out, which can move the gradients at and beside Au, Sn and Sb. In our tests it moved some heavy elements' by next to nothing, and Bi's in Bi₂Se₃ by over half."], "values": {"sites": {"Sn": {"isomer_shift_mm_per_s": 2.65, "quadrupole_splitting_mm_per_s": -0.24, "Vzz_1e21_V_per_m2": 2.85, "asymmetry": 0.33, "Vzz_axis": "along c"}}}, "structure": {"cell": {"a": 5.904, "b": 8.298, "c": 4.148}, "sites": [["Au", "2a", 0, 0, 0], ["Sn", "2b", 0.5, 0, 0], ["Sb", "4j", 0, 0.2243, 0.5]], "relaxed_in": "r²SCAN+rVV10", "starting_structure": "a calculated one from the Alexandria database"}, "ground_state": {"method": "r²SCAN+rVV10", "program": "dft", "energy_above_hull_meV_per_atom": 88, "magnetic_order": "none"}, "notes_on_the_results": {"notes": ["At Sn, a coarser mesh of k-points changes the quadrupole splitting by 0.01 mm/s.", "By Löwdin's projections, Sn's valence shell holds 1.71 s and 2.42 p electrons, of which the p orbital along the axis of Vzz holds 0.74 electrons, and the two across it 0.84 each on average. These counts move charge from anions to cations, so they compare only between sites with like neighbours, and to about 0.03 electron. In our tests an imbalance of under 0.2 electron followed the gradient poorly. In a few test crystals an s electron was worth about +3.6 mm/s of shift, and a p electron −0.4.", "The remaining notes are on the crystal's structure and ground state.", "The crystal's relaxation began in space group P2/m with 4 atoms in the primitive cell, and ended within 0.03 Å of the higher symmetry of space group Cmmm."]}, "run_times": {"this_property": ["r²SCAN+rVV10 single point with electric field gradients, 2 runs (4 atoms): 22 s (3,840 k-points) and 56 s (9,856 k-points) on 16 vCPUs.", "r²SCAN+rVV10 single point (4 atoms, 2,016 k-points): 20 s on 16 vCPUs (AMD EPYC).", "Together these used 26 vCPU-minutes."]}}